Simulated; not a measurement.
{"formula": "Ti8Nb2Ir", "space_group": "C2/m", "property": "magnetic ground state among collinear orders", "method": {"name": "r²SCAN", "program": "dft", "known_error": "On metals with no moment on V to Ni or in an f shell in our tests, it told rightly whether a magnet has a net moment or is an antiferromagnet in 4 of 7, gave moments to 7 of 18 that have no magnetic order, and made weak magnets' moments several times too large. Its competing phases and elements may have used any of our builds. Put on one zero, their energies agreed within 0.13 meV per atom in nine of ten, but about one magnetic run in fifty ended in another state."}, "notes": ["The moments are spins alone, and a site's is that within a sphere whose radius is about 0.4 of its atom's shortest bond.", "A label such as Ti1 counts that element's sites, in the structure's order.", "The values with spin–orbit coupling rest on a further run, with no atom moved and the spins started along c. All the others leave it out.", "r²SCAN can give a metal moments that are too large, or that the real one lacks, and can choose the wrong order."], "caution": "Some of these results are doubtful; see the notes after them.", "values": {"magnetic_order": "antiferromagnetic", "kind_of_order_is_decided_in_this_method": true, "net_moment_μB_per_formula_unit": 0.0, "site_moments_μB": {"Ti1": [0.2, -0.2], "Ti2": [0.2, -0.2], "Ti3": [0.66, -0.66], "Ti4": [0.32, -0.32], "Nb": [0.28, -0.28], "Ir": [0.06, -0.06]}, "with_spin_orbit": {"sizes_of_spin_moments_μB": {"Ti": {"from": 0.19, "to": 0.66}, "Nb": 0.28}}, "without_it_on_the_same_k_points": {"sizes_of_spin_moments_μB": {"Ti": {"from": 0.19, "to": 0.66}, "Nb": 0.28}}, "list_of_orders": [{"order": "spins opposed in all of the Nb–Ti2 pairs at 2.78 Å, all of the Nb–Nb pairs at 2.78 Å and all of the Ti4–Ti4 pairs at 2.80 Å (0.3 to 0.8 μB on only 3/4 of the Ti)", "energy_meV_per_magnetic_atom": -8.1}, {"order": "spins opposed in all of the Nb–Ti2 pairs at 2.78 Å and none of the Nb–Nb pairs at 2.78 Å (0.3 to 0.7 μB on only half of the Ti and 0.2 μB on Nb)", "energy_meV_per_magnetic_atom": -0.3}, {"order": "parallel spins (0.2 to 0.7 μB on only 3/4 of the Ti and 0.1 μB on Nb)", "energy_meV_per_magnetic_atom": 0}, {"order": "spins opposed in all of the Ti1–Ti1 pairs at 2.66 Å and half of the Ti1–Ti3 pairs at 2.73 Å (0.2 μB on only 3/4 of the Ti and no moment on Nb)", "energy_meV_per_magnetic_atom": 26}]}, "structure": {"cell": {"a": 15.331, "b": 4.504, "c": 5.372, "beta": 90.56}, "sites": [["Ti", "4i", 0.0817, 0, 0.5825], ["Ti", "4i", 0.1698, 0, 0.0989], ["Ti", "4i", 0.356, 0, 0.1922], ["Ti", "4i", 0.4563, 0, 0.727], ["Nb", "4i", 0.2684, 0, 0.6461], ["Ir", "2a", 0, 0, 0]], "relaxed_in": "r²SCAN", "starting_structure": "a calculated one from the Alexandria database"}, "ground_state": {"method": "r²SCAN", "program": "dft", "energy_above_hull_meV_per_atom": 22}, "notes_on_the_results": {"notes": ["By their coarse meshes of k-points, the list's energies can be several meV off.", "Spins are parallel out to 4.89 Å, and opposed in all of the Ti3–Ti3 pairs at 5.17 Å and in all at 5.37 Å. That leaves out the Ti atoms with smaller moments. The spins form (001) layers 2.1 to 3.3 Å apart, two up and two down.", "This is the lowest state found from 25 collinear starts. The list's distances and energies, per magnetic atom, are from rougher runs with fewer k-points, on the structure relaxed from parallel spins. The order that ends lowest has all of Ti1–Ti1 at 2.66 Å, all of Ti1–Ti3 at 2.73 Å, all of Nb–Ti2 at 2.78 Å, all of Nb–Nb at 2.78 Å and all of Ti4–Ti4 at 2.80 Å opposed. With the two compared states relaxed and with the full k-points, this state lies 12.6 meV per magnetic atom below parallel spins. The list leaves out further states, from +0.4 up. The atoms that count as magnetic here are 1/4 of the Ti."]}}